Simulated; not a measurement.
{"fragment": "CH3C(CH2)CH2", "formula": "C4H7", "face": "NiAl(110)", "about": "Part of a network of reactions for the thermal atomic layer deposition of NiAl on itself. The slab was cut from the crystal at rev-vdW-DF2's lattice (a = 2.881 Å), and is 6.2 Å thick, with its lowest 50% of atoms held and Al and Ni outermost. In rev-vdW-DF2 it had the lowest surface energy of 8 endings of 5 low-index faces that aren't polar, each in its smallest cell, at chemical potentials midway between those of the film's equilibria with its two neighbouring solids. In rev-vdW-DF2's tests of this slab with Cl, CO and an adatom, a finer k-mesh than the energies' moved an energy of adsorption by up to 0.02 eV (1.2%), a wider cell (where the site was the same) by 0.01 eV (1.1%), and more held layers by 0.04 eV (2.9%), where the percentages are of those energies' mean size.", "method": "Plane-wave PAW DFT. rev-vdW-DF2 made the structures and vibrations, from starts that learned potentials proposed, and r²SCAN+rVV10, optB88-vdW and RPBE are single points on those structures. optB88-vdW is close kin to rev-vdW-DF2, so their agreement shows little, and RPBE has no dispersion, so it binds large fragments too weakly. A star marks what is adsorbed. Each fragment is alone in its cell on a clean face, where a film that grows is crowded and rough. Energies are electronic, with no zero-point energy unless they say so. The slab is Al32Ni32, with its lowest 32 atoms held, in a cell of 0.94 nm² by 22.5 Å, with a dipole correction. Its k-mesh is 2×2 shifted for structures and 3×3 for energies, which are extrapolated from a Gaussian smearing of 0.2 eV. Each energy had a search for lower electronic states. rev-vdW-DF2's also tested for a magnet, and the other methods have spin only where it found one. Free molecules and solids were relaxed in rev-vdW-DF2 too, in cells and meshes of their own, and each method has one cutoff for them and the slab. Atoms count as bonded within 1.22 times the sum of their covalent radii plus 0.1 Å, and hollows of different stacking aren't told apart. Wavenumbers are with the slab held still, so by the reduced mass the stretch of a bond to one of its atoms is too low, by up to about half where that atom is much the lighter.", "search": "The learned potential PET-MAD relaxed 112 starts, which were made by docking it at random sites. It then tried 64 changes to the lowest. Another learned potential relaxed 144 more starts. DFT relaxed 5 of the proposed structures.", "known_errors": ["Against 9 binding energies of H, O and small molecules on Ru, Rh and Ir, derived from measurements, the mean absolute error was 0.33 eV (29% of the mean size) in rev-vdW-DF2, 0.49 (43%) in r²SCAN+rVV10, 0.33 (29%) in optB88-vdW and 0.29 (25%) in RPBE. In rev-vdW-DF2, all of them were too strong. RPBE's error is mostly that of NH₃ and two alkanes, which it binds too weakly or not at all. In rev-vdW-DF2, 7 differences between them of over 0.2 eV (0.61 on average) were 25% off, and 100% had the right sign. So rev-vdW-DF2 missed our pass mark (0.2 eV and 25%, with differences under 50% off and 85% right in sign). Trends between faces are barely tested. No measured case had a halogen, a precursor or a large ligand, or was on Mo or a compound.", "A random 75 early fragments were searched again, about three times as hard and from another seed. In rev-vdW-DF2 that found a state over 0.1 eV lower (3% of a mean formation energy) in 6 of them, by at most 0.8 eV. The larger ones among them had had about 50 to 65 starts on PET-MAD, where later ones have 112."], "formation_energy_eV": {"reaction": "4 CH4(g) → CH3C(CH2)CH2* + 4.5 H2(g)", "rev-vdW-DF2": 3.38, "r²SCAN+rVV10": 3.78, "optB88-vdW": 3.27, "RPBE": 4.63, "range": "1.36 eV, 36% of their mean size (0.51 eV without RPBE)", "signs": "agree"}, "in_rev-vdW-DF2": {"bonded": "C to 1 Al (×2)", "bonds_to_the_slab_Å": {"C1–Al(s)": [2.21], "C5–Al(s)": [2.21]}, "own_bonds_Å": {"C1–C4": 1.42, "C4–C5": 1.42, "C4–C8": 1.5}, "bader_charge_e": -0.71, "bader_charges_e": {"C1": -0.44, "C4": -0.01, "C5": -0.44, "C8": 0.01}, "work_function_eV": {"clean": 4.89, "with_it": 4.23}, "largest_move_of_a_slab_atom_Å": 0.23, "wavenumbers_cm-1": "62 79 102 142 150 260 269 409 413 537 669 739 767 841 894 970 975 1025 1027 1310 1328 1343 1403 1428 1444 1464 2921 2977 2999 3004 3013 3081 3082", "poses_and_their_eV_above_it_on_the_structures_mesh": [["C to 1 Al (×2)", 0.0], ["C to 1 Ni (×2); C to 1 Al", 0.07], ["C to 1 Al; C to 1 Ni (×2)", 0.07], ["C to 1 Ni (×3)", 0.25]], "structure_Å": "C1 0.00 0.00 2.42; H2 -0.91 0.60 2.49; H3 -0.10 -1.02 2.81; C4 1.23 0.65 2.67; C5 1.44 2.03 2.42; H6 0.56 2.69 2.49; H7 2.36 2.47 2.81; C8 2.40 -0.17 3.11; H9 2.32 -1.22 2.77; H10 2.41 -0.18 4.22; H11 3.36 0.25 2.78; Al(s) 0.06 -0.30 0.23; Al(s) 1.74 2.08 0.23"}, "run_times": ["a search for a fragment's poses with the learned potential PET-MAD (75 atoms): 465 s on 16 vCPUs (AMD EPYC).", "relaxations with a learned potential, and not DFT (75 atoms): 21 s on one shared H100.", "rev-vdW-DF2 relaxation of a slab, 6 runs (64 to 75 atoms): 23 to 148 s each on 16 vCPUs (AMD EPYC).", "rev-vdW-DF2 single point on a slab, with a search for lower electronic states, 4 runs (64 to 75 atoms): 11 to 283 s each on 16 vCPUs (AMD EPYC).", "r²SCAN+rVV10 single point on a slab, with a search for lower electronic states, 2 runs (64 to 75 atoms): 71 to 132 s each on 16 vCPUs (AMD EPYC).", "optB88-vdW single point on a slab, with a search for lower electronic states, 2 runs (64 to 75 atoms): 18 to 41 s each on 16 vCPUs (AMD EPYC).", "RPBE single point on a slab, with a search for lower electronic states, 2 runs (64 to 75 atoms): 17 to 33 s each on 16 vCPUs (AMD EPYC).", "rev-vdW-DF2 force constants of an adsorbate by finite differences in the DFT code, 2 runs (75 atoms): 388 to 391 s each on 16 vCPUs (AMD EPYC)."]}